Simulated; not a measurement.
{"material": "amorphous Hf₇₅Si₁₇Zr₈ oxide", "family": "amorphous high-κ oxides", "design": {"base": "Hf", "second": "Si", "second_percent": 17, "third": "Zr", "third_percent": 8, "fourth": null, "fourth_percent": 0, "nitrogen": 0}, "nominal_atomic_percent": {"Hf": 25.0, "O": 66.67, "Si": 5.67, "Zr": 2.67}, "method": "One cell of this glass, which learned potentials quenched from the melt and DFT then relaxed. One cell's values scatter about the glass's. Springs kept the hot anions from pairing. So fast a quench leaves more disorder than a real glass has, and the composition may really crystallise or unmix. VASP then calculated the cells in r²SCAN+rVV10 at one k-point, without spin. A cell counts as relaxed if no force is over 0.15 eV/Å. A learned potential proposes how the ions follow a strain or a field, and directions in which it slides are pinned. That can leave one cell's modulus a fifth too high. The moduli are Voigt's averages, an upper bound. Neighbours are counted within 1.32 times the cation's usual distance to its three nearest anions, and their means are over the cations. The mean bond length averages each kind of bond's median. The formation energy is from the elements' crystals and molecules, whose runs had their own cutoff and k-meshes, with no correction. The electrons' responses are plain r²SCAN's. The spectrum is of independent electrons on a finer mesh, with the empty bands raised by HSE06's shift. Tauc's line is fitted where α is 30,000 to 200,000 per cm, and no gap is given where it ends well below the cells' lowest transitions. The index is at 633 nm, from ε∞ in a finite field, with that spectrum's dispersion.", "check_against_measurements": {"summary": "Against measurements on dense films and bulk glasses of oxides and oxynitrides, this method's mean error, and its root-mean-square error in a change, were: density 1% low and 5% (45 cases); Young's modulus 18% low and 21% (29 cases); index 1% high and 3% (34 cases); dielectric constant κ 3% low and 37% (76 cases); Tauc gap 13% low and 23% (31 cases, and 1 with no value). Over amorphous materials of all sorts, they were 1% high and 2% for 50 bond lengths, and 1% high and 13% for 53 coordination numbers. No formation energy or thermal conductivity was compared.", "properties": {"density": {"bar": "met", "least_change_taken_as_resolved": "12%"}, "Young's modulus": {"bar": "missed, with an error in a change of 21% (23% among films), against a bar of 11% and 64% for predicting no change", "least_change_taken_as_resolved": "26%"}, "refractive index": {"bar": "missed, with an error in a change of 4.1% among films, against a bar of 3.5% and 19% for predicting no change", "least_change_taken_as_resolved": "7%"}, "dielectric constant κ": {"bar": "missed, with an error in a change of 37% (45% among films), against a bar of 15% and 90% for predicting no change", "least_change_taken_as_resolved": "57%"}, "Tauc gap": {"bar": "missed, with an error in a change of 23%, against a bar of 9% and 39% for predicting no change", "least_change_taken_as_resolved": "26%"}, "mean bond length": {"bar": "missed, with an error in a change of 2.7% among films, against a bar of 2% and 22% for predicting no change", "least_change_taken_as_resolved": "4%"}, "mean coordination number": {"bar": "missed, with an error in a change of 13% (15% among films), against a bar of 10% and 69% for predicting no change", "least_change_taken_as_resolved": "17%"}}}, "atoms_in_the_cell": {"Hf": 25, "O": 68, "Si": 6, "Zr": 3}, "density_g_per_cm3": 7.991, "youngs_modulus_gpa": 132.816, "mean_coordination": 6.088, "mean_bond_length_angstrom": 2.05, "formation_energy_ev_per_atom": -3.582, "static_dielectric_constant": 17.834, "refractive_index": 2.018, "tauc_gap_ev": 5.517, "bulk_modulus_gpa": 109.151, "shear_modulus_gpa": 51.194, "electronic_dielectric_constant": 3.962, "hse06_gap_between_levels_at_gamma_ev": 5.329, "failures": [], "structure_from_the_learned_potential": {"cubic_cell_side_angstrom": 10.786, "positions_angstrom": {"Hf": [[2.597, 7.268, 4.921], [7.951, 8.346, 8.012], [6.268, 2.229, 3.749], [5.443, 3.384, 8.84], [0.089, 9.31, 2.749], [4.336, 7.662, 10.288], [10.722, 7.837, 10.197], [8.345, 5.19, 6.937], [9.843, 5.545, 1.91], [7.316, 10.384, 2.522], [10.705, 8.393, 6.177], [6.882, 0.238, 6.728], [5.643, 0.187, 9.844], [9.593, 0.421, 5.344], [1.416, 4.083, 10.067], [9.241, 2.545, 8.561], [7.92, 7.639, 4.613], [3.829, 2.48, 0.942], [3.554, 10.493, 2.83], [5.001, 7.556, 2.427], [7.193, 2.992, 0.812], [7.44, 6.195, 10.448], [0.673, 3.928, 6.413], [2.307, 10.064, 10.548], [4.771, 8.207, 7.312]], "O": [[4.333, 9.446, 9.31], [10.384, 2.397, 5.072], [5.606, 2.138, 10.596], [8.458, 1.509, 6.796], [2.425, 4.09, 5.436], [7.707, 0.313, 4.514], [4.136, 9.035, 1.197], [0.271, 9.705, 0.031], [1.741, 10.29, 1.898], [2.92, 1.732, 2.694], [8.298, 6.333, 8.604], [8.803, 9.761, 6.752], [10.77, 0.359, 3.626], [0.214, 8.047, 8.162], [1.775, 2.514, 0.631], [3.403, 6.516, 1.127], [6.946, 10.09, 8.523], [3.86, 6.69, 8.59], [8.911, 8.801, 9.735], [2.799, 8.212, 6.784], [9.46, 9.031, 4.461], [4.456, 6.502, 5.734], [10.141, 3.616, 2.836], [3.389, 1.956, 6.47], [9.9, 4.286, 7.676], [3.821, 0.584, 0.291], [6.659, 8.538, 3.223], [9.086, 9.623, 1.838], [8.149, 4.727, 1.185], [0.512, 2.15, 7.502], [5.478, 5.898, 3.373], [2.211, 8.152, 10.023], [6.013, 7.165, 0.678], [7.006, 10.441, 0.473], [6.143, 7.572, 8.903], [4.446, 4.174, 7.354], [8.148, 1.865, 10.159], [8.996, 7.206, 6.352], [4.717, 10.235, 6.803], [5.794, 1.469, 8.187], [6.965, 5.797, 5.459], [6.571, 8.467, 6.28], [5.011, 3.867, 4.943], [1.881, 0.199, 8.835], [2.24, 6.067, 3.388], [0.438, 10.471, 6.563], [1.025, 6.473, 6.176], [0.892, 6.052, 9.809], [6.377, 4.544, 10.226], [9.796, 4.78, 5.265], [1.075, 8.522, 4.436], [1.758, 4.562, 8.03], [10.254, 1.169, 1.071], [10.033, 0.571, 8.874], [8.975, 6.569, 3.32], [5.494, 3.176, 2.132], [9.306, 6.707, 0.37], [7.658, 1.673, 2.266], [1.102, 4.984, 1.306], [10.423, 3.348, 9.968], [5.536, 1.288, 5.42], [7.366, 3.752, 7.927], [0.71, 7.429, 1.692], [3.168, 0.001, 4.746], [5.449, 0.422, 2.864], [3.761, 8.477, 3.714], [3.588, 3.675, 10.063], [7.854, 3.293, 4.367]], "Si": [[3.769, 3.501, 6.074], [1.949, 6.288, 1.829], [0.618, 0.58, 7.948], [9.441, 3.508, 4.321], [4.082, 0.615, 5.874], [5.456, 5.489, 4.916]], "Zr": [[1.89, 6.656, 8.101], [0.757, 1.862, 2.281], [9.155, 10.731, 10.688]]}}, "structure_relaxed_by_dft": {"cubic_cell_side_angstrom": 10.759, "positions_angstrom": {"Hf": [[2.589, 7.233, 4.905], [7.941, 8.324, 8.005], [6.24, 2.221, 3.743], [5.434, 3.382, 8.82], [0.087, 9.279, 2.756], [4.329, 7.624, 10.256], [10.709, 7.812, 10.181], [8.328, 5.182, 6.911], [9.828, 5.514, 1.917], [7.309, 10.364, 2.512], [10.683, 8.374, 6.173], [6.847, 0.225, 6.696], [5.629, 0.197, 9.813], [9.568, 0.421, 5.336], [1.397, 4.054, 10.036], [9.201, 2.54, 8.529], [7.904, 7.638, 4.603], [3.824, 2.481, 0.939], [3.545, 10.463, 2.816], [5.003, 7.546, 2.421], [7.181, 2.986, 0.811], [7.44, 6.192, 10.437], [0.672, 3.944, 6.387], [2.314, 10.031, 10.527], [4.756, 8.2, 7.3]], "O": [[4.323, 9.416, 9.292], [10.356, 2.396, 5.081], [5.59, 2.141, 10.569], [8.43, 1.496, 6.782], [2.429, 4.111, 5.408], [7.673, 0.307, 4.513], [4.09, 9.003, 1.19], [0.28, 9.692, 0.003], [1.725, 10.279, 1.892], [2.922, 1.738, 2.685], [8.269, 6.306, 8.586], [8.806, 9.724, 6.744], [10.737, 0.364, 3.614], [0.201, 8.016, 8.148], [1.769, 2.467, 0.593], [3.411, 6.484, 1.118], [6.927, 10.064, 8.501], [3.858, 6.665, 8.555], [8.874, 8.755, 9.734], [2.779, 8.183, 6.766], [9.438, 9.03, 4.455], [4.448, 6.487, 5.705], [10.117, 3.589, 2.832], [3.359, 1.967, 6.465], [9.88, 4.278, 7.647], [3.83, 0.574, 0.305], [6.644, 8.522, 3.219], [9.067, 9.585, 1.828], [8.125, 4.723, 1.205], [0.519, 2.162, 7.493], [5.456, 5.872, 3.342], [2.205, 8.115, 9.988], [6.003, 7.162, 0.679], [6.978, 10.421, 0.479], [6.128, 7.553, 8.875], [4.45, 4.185, 7.331], [8.099, 1.845, 10.113], [8.975, 7.187, 6.339], [4.677, 10.214, 6.805], [5.755, 1.468, 8.157], [6.949, 5.794, 5.435], [6.555, 8.482, 6.26], [5.004, 3.85, 4.926], [1.901, 0.203, 8.81], [2.233, 6.025, 3.379], [0.448, 10.451, 6.544], [1.018, 6.433, 6.168], [0.89, 6.027, 9.792], [6.393, 4.534, 10.198], [9.773, 4.787, 5.235], [1.066, 8.482, 4.424], [1.759, 4.539, 8.015], [10.196, 1.169, 1.068], [10.012, 0.569, 8.845], [8.975, 6.577, 3.312], [5.488, 3.171, 2.122], [9.31, 6.672, 0.375], [7.644, 1.67, 2.271], [1.104, 4.954, 1.294], [10.35, 3.368, 9.96], [5.495, 1.269, 5.4], [7.354, 3.734, 7.902], [0.737, 7.421, 1.682], [3.13, 0.008, 4.732], [5.433, 0.414, 2.856], [3.747, 8.457, 3.707], [3.59, 3.683, 10.04], [7.825, 3.282, 4.372]], "Si": [[3.759, 3.506, 6.062], [1.956, 6.26, 1.817], [0.631, 0.591, 7.928], [9.412, 3.497, 4.315], [4.039, 0.615, 5.871], [5.446, 5.472, 4.888]], "Zr": [[1.886, 6.634, 8.091], [0.754, 1.846, 2.263], [9.128, 10.7, 10.647]]}}, "run_times": ["melt and quench on the learned potential PET-MAD-S 1.6 (with VASP's single points, to correct its pressure), 6 runs (99 to 102 atoms): 6,581 to 7,286 s each on 4 vCPUs (AMD EPYC).", "r²SCAN+rVV10 relaxation in VASP, 6 runs (99 to 102 atoms): 382 to 2,303 s each on 16 vCPUs (AMD EPYC).", "r²SCAN response to a field in VASP, 4 runs (99 to 102 atoms): 1,429 to 2,939 s each on 16 vCPUs (AMD EPYC).", "r²SCAN+rVV10 force constants in VASP, 4 runs (99 to 102 atoms): 533 to 1,309 s each on 16 vCPUs (AMD EPYC, Intel Xeon).", "r²SCAN+rVV10 elastic constants in VASP, 6 runs (99 to 102 atoms): 954 to 2,277 s each on 16 vCPUs (AMD EPYC, Intel Xeon).", "HSE06 levels in VASP, 4 runs (99 to 102 atoms): 183 to 259 s each on 16 vCPUs (AMD EPYC, Intel Xeon).", "r²SCAN optical spectrum in VASP, 4 runs (99 to 102 atoms): 731 to 986 s each on 16 vCPUs (AMD EPYC, Intel Xeon)."]}